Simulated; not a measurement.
{"formula": "La4IrTe2Se", "space_group": "P2/m", "property": "electric field gradients and quadrupole couplings", "method": {"name": "r²SCAN+rVV10", "program": "dft", "known_error": "These runs use's own PAW data, which differ from the ground state's."}, "notes": ["The gradients are for atoms at rest. Vzz is the tensor's principal value of largest size. A coupling is the size of eQVzz/h, for the isotope's tabulated quadrupole moment Q (Stone, IAEA, INDC(NDS)-0833, 2021). A site's number counts its element's sites in the structure's order.", "Spin–orbit coupling is left out, which can move the gradients at and beside Ir and Te. In our tests it moved some heavy elements' by next to nothing, and Bi's in Bi₂Se₃ by over half."], "caution": "Some of these results are doubtful; see the notes after them.", "structure": {"cell": {"a": 7.733, "b": 4.303, "c": 7.883, "beta": 109.33}, "sites": [["La", "2m", 0.2522, 0, 0.7715], ["La", "2n", 0.2149, 0.5, 0.2063], ["Ir", "1a", 0, 0, 0], ["Te", "1f", 0, 0.5, 0.5], ["Te", "1g", 0.5, 0, 0.5], ["Se", "1e", 0.5, 0.5, 0]], "relaxed_in": "r²SCAN+rVV10", "starting_structure": "a calculated one from the Alexandria database"}, "values": {"sites": {"La1": {"Vzz_1e21_V_per_m2": -4.2, "asymmetry": 0.29, "isotope": "139La", "quadrupole_coupling_size_MHz": 20.9, "highest_NQR_line_MHz": 4.45}, "La2": {"Vzz_1e21_V_per_m2": -2.68, "asymmetry": 0.52, "isotope": "139La", "quadrupole_coupling_size_MHz": 13.4, "highest_NQR_line_MHz": 2.78}, "Ir": {"Vzz_1e21_V_per_m2": -43.9, "asymmetry": 0.21, "Vzz_axis": "towards a neighbouring La", "isotope": "191Ir", "quadrupole_coupling_size_MHz": 866, "highest_NQR_line_MHz": 436}, "Te1": {"Vzz_1e21_V_per_m2": -1.64, "asymmetry": 0.76}, "Te2": {"Vzz_1e21_V_per_m2": 4.65, "asymmetry": 0.85}, "Se": {"Vzz_1e21_V_per_m2": 0.8, "asymmetry": 0.4}}}, "ground_state": {"method": "r²SCAN+rVV10", "program": "dft", "energy_above_hull_meV_per_atom": 11, "magnetic_order": "none"}, "notes_on_the_results": {"notes": ["By Löwdin's projections in the DFT code, Ir's d orbitals hold 8.09 electrons, and dxy + dx²−y² − (dxz + dyz)/2 − dz² is +0.04, with z along the axis of Vzz. These counts move charge from anions to cations, so they compare only between sites with like neighbours, and to about 0.03 electron. A positive imbalance makes Vzz more positive, but uneven p orbitals, which aren't counted, often outweigh it.", "The gradient at Ir is less sure than the known error says.", "At La1, La2, Te1, Te2 and Se, a coarser mesh of k-points may change the gradient by up to a quarter, or by 0.04 × 10²¹ V/m² where it is small.", "Where the asymmetry is near 1, Vzz's sign and axis say little."]}, "run_times": {"this_property": ["r²SCAN+rVV10 single point with electric field gradients (8 atoms, 1,620 k-points): 50 s on 16 vCPUs (Intel Xeon).", "r²SCAN+rVV10 single point with electric field gradients on a coarser k-mesh as a check (8 atoms, 784 k-points): 2.9 min on 4 vCPUs (Intel Xeon).", "r²SCAN+rVV10 single point (8 atoms, 384 k-points): 22 s on 16 vCPUs (AMD EPYC).", "Together these used 31 vCPU-minutes."]}}